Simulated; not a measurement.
{"formula": "SrZr4(PO4)6", "space_group": "R-3", "property": "point defect", "of": {"defect": "Tb on Sr's site"}, "method": {"name": "HSE06 supercell at one k-point, with the atoms held where r²SCAN left them after a search in PBEsol, and corrected for its size, with the 4f electrons of Tb held in the core, as many as Tb³⁺ has, with a higher spin's energy counted from its closed shell's by a second code", "program": "VASP 6.6.1, with our DFT code for the band gap and the permittivities, our DFT code for the energy of a higher spin against its closed shell, and pydefect 0.10.1 for the correction", "known_error": "This sort of defect wasn't checked systematically, but donors' levels deeper than 0.1 eV were 0.3 eV from measured ones on average, and anion vacancies' 0.5 eV; any level at which the 4f shell of Tb gains or loses an electron is missing, and so is any charge that needs one. None of those checks against measurement had a state whose energy was counted from its closed shell's by a second code, as one is here."}, "notes": ["Charges from +1 to −1 were calculated, in a supercell of 105 atoms whose images lie 9.3 Å apart. There, at one mean-value k-point, away from Γ, VASP relaxed ten defect structures with PBEsol, and then, with r²SCAN, the best at each charge that the defect held. A relaxation stops, often at its first step in the second functional, once it is predicted to gain under 4 meV more in the first or 8 meV in the second, and that gain is counted. One that runs out of steps may have up to 50 meV left. The size correction (after Kumagai and Oba) uses a static permittivity of 8.9 to 11.9 by axis.", "The 4f electrons of Tb are held in the core, so any band edge, level or trapping that they would bring is left out.", "The remaining notes are on the crystal's structure and ground state.", "The gap in r²SCAN is typically 20 to 30% too narrow, by our tests."], "caution": "Some of these results are doubtful; see the notes after them.", "structure": {"cell": {"a": 8.738, "c": 23.458}, "sites": [["Sr", "3a", 0, 0, 0], ["Zr", "6c", 0, 0, 0.1496], ["Zr", "6c", 0, 0, 0.3559], ["P", "18f", 0.0083, 0.2907, 0.7476], ["O", "18f", 0.0025, 0.1822, 0.0881], ["O", "18f", 0.0035, 0.8086, 0.1972], ["O", "18f", 0.0568, 0.2201, 0.4029], ["O", "18f", 0.0652, 0.2187, 0.6975]], "relaxed_in": "r²SCAN", "starting_structure": "a calculated one from the Materials Project"}, "values": {"host_band_gap_eV": 6.41, "stable_charges": [1, 0, -1], "transition_levels": [{"charges": "+1/0", "above_valence_band_eV": 5.31, "below_conduction_band_eV": 1.1}, {"charges": "0/-1", "above_valence_band_eV": 5.82, "below_conduction_band_eV": 0.6}]}, "ground_state": {"method": "r²SCAN", "program": "our DFT code", "energy_above_hull_meV_per_atom": 0, "magnetic_order": "none"}, "notes_on_the_results": {"notes": ["VASP then ran HSE06 on three of the defect's structures and on the perfect cell, with the atoms held. Those are the states that were stable in r²SCAN or might become so, and the hybrid hasn't tested any other charge. The valence-band top is the perfect cell's highest level, moved by r²SCAN's step from its k-point to the true top, and the gap of 6.4 eV is HSE06's by our DFT code.", "As the Fermi level rises through the gap, the defect's charge goes from +1 to 0, then −1. (+1/0) lies 5.31 eV above the valence-band top and 1.10 eV below the conduction-band bottom. (0/−1) lies 5.82 eV above the valence-band top and 0.60 eV below the conduction-band bottom.", "At a charge of +1, it has 6 O at 2.38 to 2.46 Å, where Sr had 6 O at 2.60 Å. At a charge of 0, with one unpaired electron and 89% of the atoms' spin on one Tb and two Zr, it has 6 O at 2.41 to 2.48 Å, where Sr had 6 O at 2.60 Å. At a charge of −1, with two unpaired electrons and 65% of the atoms' spin on two Zr, it has 6 O at 2.38 to 2.43 Å, where Sr had 6 O at 2.60 Å.", "Where a closed shell's last filled and first empty orbitals lay close in energy and were at least partly localised, our DFT code relaxed it in r²SCAN both without spin and as a triplet. For the charge of −1, where they lay 0.27 eV apart, the triplet was then relaxed in VASP too, and there it lies 0.01 eV lower than the closed shell. So the spin at −1 is unsure in r²SCAN. Our DFT code then ran HSE06 on both spins, each held at its own structure in r²SCAN. The higher spin's energy is VASP's for the closed shell plus our DFT code's difference, and its atoms' spins are our DFT code's, by Hirshfeld's partition. In HSE06 the triplet at −1 is 0.22 eV lower than the closed shell, and takes its place. No state with opposed spins and no net moment was sought.", "Each charge's spin was chosen at a k-point that splits degenerate levels, and in PBEsol unless another came close there or a triplet was run as above, so a higher one may be the true one. Only the nearest neighbours are listed, so longer bonds may be left out.", "In the study in r²SCAN, the last electron at a charge of −1 is bound hardly more deeply, if at all, than one that traps itself in the perfect crystal, which gains 0.99 eV with its self-interaction avoided. So it may belong or pass to the host, and that charge may not be stable. HSE06 often makes so wide a gap too narrow, by a few tenths of an eV or, in the widest, by over 2 eV, so levels may lie further from one edge or both than is given, and one just inside the true gap may be missed."]}, "run_times": {"this_property": ["Our DFT code, r²SCAN single point (35 atoms, 25 k-points): 13 s on 4 vCPUs (AMD EPYC).", "Our DFT code, HSE06 single point with band energies (35 atoms, 16 k-points, bands at 1 k-point): 96 s on 16 vCPUs (AMD EPYC).", "Our DFT code, r²SCAN single point with band energies (35 atoms, 50 k-points, bands at 4 k-points): 13 s on 16 vCPUs (AMD EPYC).", "Our DFT code, r²SCAN DFPT Γ-point phonons, permittivity and Born charges with their ground state (35 atoms, 25 k-points, further k-points of its own for the field's response): 83 s on 16 vCPUs (AMD EPYC).", "pydefect, finite-size charge corrections, 14 runs: 2 to 7 s each on 4 vCPUs, summing to 56 s.", "Our DFT code, r²SCAN relaxation of a supercell's atoms, to compare its spins, 2 runs (105 atoms, 1 k-point): 5.0 min (3 steps) and 17 min (spin-polarised, 4 steps) on 4 vCPUs (Intel Xeon).", "Our DFT code, HSE06 single point of a supercell, to compare its spins, 2 runs (105 atoms, 1 k-point): 16 min (spin-polarised) and 18 min on 4 vCPUs (Intel Xeon).", "Its runs, timed or not, include those on the perfect crystal, and the semilocal search for the defect's structures."]}}